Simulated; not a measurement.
{"material": "amorphous Al₆₄Hf₃₆ oxide", "family": "amorphous high-κ oxides", "design": {"base": "Al", "second": "Hf", "second_percent": 36, "third": null, "third_percent": 0, "fourth": null, "fourth_percent": 0, "nitrogen": 0}, "nominal_atomic_percent": {"Al": 23.88, "Hf": 13.43, "O": 62.69}, "method": "One cell of this glass, which learned potentials quenched from the melt and DFT then relaxed. One cell's values scatter about the glass's. Springs kept the hot anions from pairing. So fast a quench leaves more disorder than a real glass has, and the composition may really crystallise or unmix. VASP then calculated the cells in r²SCAN+rVV10 at one k-point, without spin. A cell counts as relaxed if no force is over 0.15 eV/Å. A learned potential proposes how the ions follow a strain or a field, and directions in which it slides are pinned. That can leave one cell's modulus a fifth too high. The moduli are Voigt's averages, an upper bound. Neighbours are counted within 1.32 times the cation's usual distance to its three nearest anions, and their means are over the cations. The mean bond length averages each kind of bond's median. The formation energy is from the elements' crystals and molecules, whose runs had their own cutoff and k-meshes, with no correction. The electrons' responses are plain r²SCAN's. The spectrum is of independent electrons on a finer mesh, with the empty bands raised by HSE06's shift. Tauc's line is fitted where α is 30,000 to 200,000 per cm, and no gap is given where it ends well below the cells' lowest transitions. The index is at 633 nm, from ε∞ in a finite field, with that spectrum's dispersion.", "check_against_measurements": {"summary": "Against measurements on dense films and bulk glasses of oxides and oxynitrides, this method's mean error, and its root-mean-square error in a change, were: density 1% low and 5% (45 cases); Young's modulus 18% low and 21% (29 cases); index 1% high and 3% (34 cases); dielectric constant κ 3% low and 37% (76 cases); Tauc gap 13% low and 23% (31 cases, and 1 with no value). Over amorphous materials of all sorts, they were 1% high and 2% for 50 bond lengths, and 1% high and 13% for 53 coordination numbers. No formation energy or thermal conductivity was compared.", "properties": {"density": {"bar": "met", "least_change_taken_as_resolved": "12%"}, "Young's modulus": {"bar": "missed, with an error in a change of 21% (23% among films), against a bar of 11% and 64% for predicting no change", "least_change_taken_as_resolved": "26%"}, "refractive index": {"bar": "missed, with an error in a change of 4.1% among films, against a bar of 3.5% and 19% for predicting no change", "least_change_taken_as_resolved": "7%"}, "dielectric constant κ": {"bar": "missed, with an error in a change of 37% (45% among films), against a bar of 15% and 90% for predicting no change", "least_change_taken_as_resolved": "57%"}, "Tauc gap": {"bar": "missed, with an error in a change of 23%, against a bar of 9% and 39% for predicting no change", "least_change_taken_as_resolved": "26%"}, "mean bond length": {"bar": "missed, with an error in a change of 2.7% among films, against a bar of 2% and 22% for predicting no change", "least_change_taken_as_resolved": "4%"}, "mean coordination number": {"bar": "missed, with an error in a change of 13% (15% among films), against a bar of 10% and 69% for predicting no change", "least_change_taken_as_resolved": "17%"}}}, "atoms_in_the_cell": {"Al": 24, "Hf": 13, "O": 62}, "density_g_per_cm3": 5.826, "youngs_modulus_gpa": 128.709, "mean_coordination": 5.351, "mean_bond_length_angstrom": 1.951, "formation_energy_ev_per_atom": -3.382, "bulk_modulus_gpa": 118.491, "shear_modulus_gpa": 48.792, "failures": [], "structure_from_the_learned_potential": {"cubic_cell_side_angstrom": 10.423, "positions_angstrom": {"Al": [[4.837, 0.125, 6.38], [2.707, 8.016, 3.71], [4.192, 8.181, 8.037], [7.57, 6.41, 3.235], [6.213, 1.546, 4.206], [5.475, 1.481, 1.117], [9.052, 9.37, 1.454], [2.001, 3.24, 4.311], [3.322, 10.39, 10.118], [8.43, 1.427, 2.135], [6.098, 1.453, 8.816], [7.613, 9.319, 5.245], [8.11, 2.95, 10.009], [1.53, 6.391, 8.46], [5.302, 7.164, 4.646], [2.634, 2.595, 1.714], [7.297, 8.794, 7.818], [5.586, 3.072, 6.209], [8.669, 4.567, 1.579], [3.468, 0.387, 3.448], [3.008, 5.672, 2.775], [5.745, 6.001, 7.816], [0.81, 4.782, 0.092], [9.987, 8.66, 9.309]], "Hf": [[5.766, 4.124, 2.689], [9.071, 3.397, 4.804], [8.923, 4.493, 7.917], [8.819, 1.252, 7.456], [3.283, 5.488, 6.245], [3.949, 6.772, 0.222], [0.646, 1.317, 10.187], [10.1, 6.98, 5.625], [7.147, 6.68, 10.225], [0.209, 0.091, 4.469], [6.185, 9.084, 2.444], [1.466, 9.896, 7.278], [0.111, 7.286, 2.371]], "O": [[9.607, 2.92, 6.713], [7.463, 2.847, 8.212], [9.834, 0.554, 1.092], [1.218, 0.933, 6.015], [6.235, 9.487, 6.4], [5.248, 3.204, 4.402], [5.369, 5.748, 9.651], [5.642, 7.82, 0.913], [6.974, 10.384, 3.96], [1.386, 3.149, 0.445], [8.318, 8.177, 9.25], [4.961, 6.97, 6.367], [4.399, 2.829, 1.583], [3.524, 8.647, 9.724], [1.367, 6.092, 6.631], [3.537, 9.49, 7.028], [5.084, 4.537, 7.029], [1.142, 7.156, 4.097], [6.036, 5.725, 3.958], [4.479, 8.443, 3.689], [8.385, 8.11, 6.423], [10.238, 5.44, 1.435], [2.114, 5.909, 10.206], [0.212, 5.161, 8.856], [8.935, 0.122, 5.779], [0.505, 8.885, 5.816], [9.231, 6.623, 3.806], [7.45, 5.878, 8.12], [8.829, 2.877, 1.223], [2.16, 9.678, 3.777], [0.418, 3.853, 4.402], [3.342, 6.592, 8.148], [3.467, 6.319, 4.385], [2.364, 4.116, 2.766], [7.107, 5.531, 1.599], [10.376, 8.454, 0.583], [7.525, 10.336, 1.467], [6.929, 7.943, 4.098], [4.594, 0.751, 4.779], [8.34, 4.743, 10.101], [2.418, 0.883, 0.946], [5.127, 1.647, 7.28], [9.04, 5.265, 6.075], [2.337, 1.771, 3.372], [2.915, 3.689, 5.698], [2.424, 7.215, 2.054], [4.88, 0.691, 9.941], [6.675, 2.118, 2.537], [6.59, 2.232, 10.381], [9.385, 1.604, 3.653], [10.118, 10.323, 8.546], [8.069, 4.356, 3.317], [2.101, 0.516, 8.945], [9.65, 2.405, 9.204], [7.159, 2.311, 5.594], [4.411, 5.498, 1.789], [9.863, 9.175, 3.08], [5.888, 7.887, 8.497], [0.879, 8.025, 8.378], [8.128, 7.753, 1.687], [7.32, 0.184, 8.379], [4.751, 0.149, 2.16]]}}, "structure_relaxed_by_dft": {"cubic_cell_side_angstrom": 10.412, "positions_angstrom": {"Al": [[4.835, 0.121, 6.373], [2.699, 8.009, 3.706], [4.192, 8.161, 8.017], [7.555, 6.353, 3.28], [6.214, 1.539, 4.193], [5.48, 1.468, 1.11], [9.034, 9.364, 1.437], [2.005, 3.224, 4.315], [3.317, 10.38, 10.102], [8.42, 1.429, 2.128], [6.097, 1.467, 8.806], [7.607, 9.301, 5.239], [8.11, 2.953, 10.002], [1.531, 6.38, 8.452], [5.284, 7.155, 4.649], [2.627, 2.593, 1.711], [7.288, 8.781, 7.814], [5.559, 3.066, 6.187], [8.655, 4.577, 1.574], [3.471, 0.376, 3.442], [2.992, 5.667, 2.774], [5.748, 5.985, 7.82], [0.8, 4.777, 0.094], [9.987, 8.658, 9.292]], "Hf": [[5.742, 4.117, 2.67], [9.055, 3.401, 4.808], [8.916, 4.486, 7.91], [8.811, 1.248, 7.451], [3.288, 5.476, 6.244], [3.945, 6.758, 0.212], [0.651, 1.318, 10.174], [10.097, 6.97, 5.621], [7.137, 6.69, 10.225], [0.198, 0.088, 4.461], [6.182, 9.061, 2.446], [1.468, 9.892, 7.262], [0.107, 7.29, 2.364]], "O": [[9.595, 2.912, 6.702], [7.457, 2.845, 8.206], [9.808, 0.557, 1.078], [1.205, 0.945, 6.006], [6.231, 9.472, 6.397], [5.233, 3.193, 4.384], [5.374, 5.726, 9.643], [5.626, 7.803, 0.922], [6.974, 10.364, 3.953], [1.381, 3.146, 0.446], [8.316, 8.178, 9.245], [4.95, 6.971, 6.377], [4.394, 2.814, 1.567], [3.523, 8.641, 9.71], [1.371, 6.082, 6.627], [3.535, 9.476, 7.017], [5.093, 4.534, 7.017], [1.139, 7.146, 4.09], [5.998, 5.706, 3.967], [4.473, 8.436, 3.687], [8.384, 8.1, 6.421], [10.224, 5.444, 1.435], [2.106, 5.898, 10.193], [0.207, 5.166, 8.844], [8.92, 0.118, 5.771], [0.509, 8.876, 5.801], [9.218, 6.638, 3.806], [7.454, 5.881, 8.111], [8.824, 2.887, 1.23], [2.154, 9.668, 3.776], [0.424, 3.843, 4.407], [3.344, 6.575, 8.156], [3.456, 6.311, 4.387], [2.362, 4.104, 2.768], [7.084, 5.528, 1.6], [10.383, 8.459, 0.576], [7.502, 10.331, 1.46], [6.915, 7.916, 4.1], [4.599, 0.74, 4.769], [8.331, 4.75, 10.094], [2.405, 0.879, 0.944], [5.123, 1.645, 7.269], [9.019, 5.257, 6.058], [2.349, 1.764, 3.369], [2.926, 3.672, 5.702], [2.424, 7.214, 2.047], [4.874, 0.697, 9.92], [6.672, 2.116, 2.533], [6.596, 2.228, 10.374], [9.374, 1.608, 3.648], [10.113, 10.315, 8.53], [8.058, 4.382, 3.321], [2.102, 0.522, 8.928], [9.647, 2.417, 9.19], [7.152, 2.318, 5.581], [4.395, 5.485, 1.784], [9.834, 9.175, 3.07], [5.886, 7.876, 8.505], [0.883, 8.018, 8.358], [8.126, 7.75, 1.664], [7.312, 0.183, 8.371], [4.751, 0.145, 2.155]]}}, "run_times": ["melt and quench on the learned potential PET-MAD-S 1.6, 6 runs (99 to 102 atoms): 6,459 to 9,044 s each on 4 vCPUs (AMD EPYC).", "r²SCAN+rVV10 relaxation in VASP, 6 runs (99 to 102 atoms): 198 to 369 s each on 16 vCPUs (AMD EPYC, Intel Xeon).", "r²SCAN response to a field in VASP, 4 runs (99 to 102 atoms): 593 to 1,551 s each on 16 vCPUs (AMD EPYC, Intel Xeon).", "r²SCAN+rVV10 force constants in VASP, 4 runs (99 to 102 atoms): 431 to 593 s each on 16 vCPUs (AMD EPYC, Intel Xeon).", "r²SCAN+rVV10 elastic constants in VASP, 6 runs (99 to 102 atoms): 603 to 1,334 s each on 16 vCPUs (AMD EPYC, Intel Xeon).", "HSE06 levels in VASP, 4 runs (99 to 102 atoms): 114 to 205 s each on 16 vCPUs (AMD EPYC).", "r²SCAN optical spectrum in VASP, 4 runs (99 to 102 atoms): 380 to 662 s each on 16 vCPUs (AMD EPYC, Intel Xeon)."]}